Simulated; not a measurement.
{"formula": "Ag6UF12", "space_group": "R-3", "property": "orbital make-up of the electronic states", "method": {"name": "r²SCAN, with Löwdin's projections of the states", "program": "our DFT code", "known_error": "In our tests on 61 crystals, our DFT code and VASP agreed within 0.05 eV on a centre and 1 point on a share nine times in ten, but another choice of orbitals often changes a share by 10 to 60% of itself, and typically moves a centre by 0.1 eV, or by 0.3 for an early metal's d and 0.7 for a metal's p."}, "notes": ["Our DFT code projects the states on free atoms' orbitals, made orthogonal by Löwdin's method, and our own script averages over energy, so counts and shares are approximate.", "A shell's centre is the mean energy of the middle 80% of its filled states, over all its element's atoms, and its marks are the means around their 10% and 90% points. Its count includes its share of the bonds, so a formally empty shell has one too.", "What a shell has below the lowest energy that is counted, as in the 2s bands of N, O and F, is left out, so its count can be short.", "Energies are from the Fermi level, and states are counted down to −12 eV. A shell may have gaps between its marks, so its centre is a mean and needn't be a level. Weight in a distant band can pull a mark far out, and the centre too.", "In reality the 5f states of U are much changed by spin–orbit coupling and by correlation, which are left out, so their figures are only a rough guide.", "Densities of states are of both spins, and are converged to about 5%, except beside narrow peaks and in dips. Those at the Fermi level are averaged over about 0.1 eV, so beside a steep edge they take in its tail.", "The rest of the states lies in shells that aren't named, such as most elements' outer s, or in no orbital, as between the atoms. Most metals' empty p shells aren't projected on, so their neighbours' counts and shares take in part of that weight.", "The d shell of U is wide enough to take in part of the neighbours' states, so its weight in the filled states and at the Fermi level can be too high.", "The remaining notes are on the crystal's structure and ground state.", "A partly filled 5f shell has several states in r²SCAN, and a calculation can end in one that is up to 0.1 eV per atom above the lowest, with another gap and another ranking of the magnetic orders. In our tests against measurement, r²SCAN bound uranium's fluorides and chlorides too strongly, by 0.06 to 0.24 eV per atom, and most at its highest valences.", "The ground state's moments on uranium are the spins alone, without the orbital moments that spin–orbit coupling brings. The real moments on uranium, and their order, may be quite different, or they may vanish.", "Without a U, r²SCAN can turn an insulating oxide or halide with moments into a metal.", "r²SCAN can give a metal moments that are too large, or that the real one lacks, and can choose the wrong order."], "caution": "The crystal's structure or ground state is in some doubt; see the notes after the results.", "structure": {"cell": {"a": 10.342, "c": 10.022}, "sites": [["Ag", "18f", 0.0255, 0.2386, 0.6338], ["U", "3a", 0, 0, 0], ["F", "18f", 0.0113, 0.2277, 0.3925], ["F", "18f", 0.0485, 0.1832, 0.88]], "relaxed_in": "r²SCAN", "starting_structure": "a calculated one from the Alexandria database"}, "values": {"filled_shells": {"Ag 4d": {"electrons_per_atom": 9.8, "centre_eV": -1.42, "lower_mark_eV": -3.4, "upper_mark_eV": -0.5}, "U 6d": {"electrons_per_atom": 1.3, "centre_eV": -6.15, "lower_mark_eV": -6.7, "upper_mark_eV": -5.6}, "U 5f": {"electrons_per_atom": 2.5, "centre_eV": -3.26, "lower_mark_eV": -5.7, "upper_mark_eV": -0.8}, "F 2p": {"electrons_per_atom": 5.5, "centre_eV": -4.63, "lower_mark_eV": -6.1, "upper_mark_eV": -2.3}}, "states_at_the_fermi_level_per_eV_per_atom": 0.36, "mean_states_per_eV_per_atom_in_ranges_from_the_fermi_level": {"−1.5 to 0 eV": 1.52, "−0.3 to 0 eV": 0.61, "0 to 0.3 eV": 0.18, "0 to 1.5 eV": 0.25}, "shares_at_the_fermi_level_percent": {"Ag 4d": 69, "F 2p": 26, "U 5f": 1, "the rest": 4}, "states_at_the_fermi_level_per_eV_per_atom_of_its_element": {"Ag 4d": 0.78, "U 6d": 0.01, "U 5f": 0.042, "F 2p": 0.15}}, "ground_state": {"method": "r²SCAN", "program": "our DFT code", "energy_above_hull_meV_per_atom": 48, "magnetic_order": "ferromagnetic", "kind_of_order_is_decided_in_this_method": false}, "notes_on_the_results": {"notes": ["Within 1.5 eV of the Fermi level the density of states, per eV and atom and averaged over about 0.1 eV, is highest (4.29) at the lower end of that range. Unaveraged, it is under 0.002, as in a gap or a very light band, from about +0.24 to +1.29 eV.", "The remaining notes are on the crystal's structure and ground state.", "The magnetic order is undecided, since the lowest states are too close to rank with confidence.", "The ground state's Fermi level lies about 0.2 eV below a gap of about 1.1 eV, with 1 hole between them for every 19 atoms. r²SCAN puts the filled 5f levels of uranium too high and the empty ones too low, which can close a gap, and then makes its magnetic order unreliable."]}, "run_times": {"this_property": ["Our DFT code, r²SCAN single point with density of states (19 atoms, 6×6×6 k-mesh, 10×10×10 k-mesh for the density of states, spin-polarised): 2.4 min on 16 vCPUs (Intel Xeon)."]}}